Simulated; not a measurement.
{"formula": "Sr2Pd4AlGe3", "space_group": "P-4m2", "property": "electric field gradients and quadrupole couplings", "method": {"name": "r²SCAN", "program": "our DFT code", "known_error": "In our tests on 74 crystals, 83 quadrupole couplings of various elements lay typically 10% from the measured ones, and within 25% four times in five, though small ones can be far off."}, "notes": ["The gradients are for atoms at rest. Vzz is the tensor's principal value of largest size. A coupling is the size of eQVzz/h, for the isotope's tabulated quadrupole moment Q (Stone, IAEA, INDC(NDS)-0833, 2021). A site's number counts its element's sites in the structure's order."], "caution": "Some of these results are doubtful; see the notes after them.", "values": {"sites": {"Sr": {"Vzz_1e21_V_per_m2": 1.27, "asymmetry": 0.79, "isotope": "87Sr", "quadrupole_coupling_size_MHz": 9.39, "highest_NQR_line_MHz": 1.48}, "Pd1": {"Vzz_1e21_V_per_m2": 4.05, "asymmetry": 0.0, "isotope": "105Pd", "quadrupole_coupling_size_MHz": 64.6, "highest_NQR_line_MHz": 19.4}, "Pd2": {"Vzz_1e21_V_per_m2": 4.14, "asymmetry": 0.0, "isotope": "105Pd", "quadrupole_coupling_size_MHz": 66.1, "highest_NQR_line_MHz": 19.8}, "Pd3": {"Vzz_1e21_V_per_m2": 5.72, "asymmetry": 0.35, "isotope": "105Pd", "quadrupole_coupling_size_MHz": 91.2, "highest_NQR_line_MHz": 26.8}, "Al": {"Vzz_1e21_V_per_m2": -1.18, "asymmetry": 0.0, "Vzz_axis": "along c", "isotope": "27Al", "quadrupole_coupling_size_MHz": 4.18, "highest_NQR_line_MHz": 1.25}, "Ge1": {"Vzz_1e21_V_per_m2": -5.91, "asymmetry": 0.0, "isotope": "73Ge", "quadrupole_coupling_size_MHz": 28.0, "highest_NQR_line_MHz": 4.67}, "Ge2": {"Vzz_1e21_V_per_m2": -0.3, "asymmetry": 0.65, "isotope": "73Ge", "quadrupole_coupling_size_MHz": 1.44, "highest_NQR_line_MHz": 0.232}}}, "structure": {"cell": {"a": 4.349, "c": 10.419}, "sites": [["Sr", "2g", 0, 0.5, 0.2481], ["Pd", "1a", 0, 0, 0], ["Pd", "1b", 0.5, 0.5, 0], ["Pd", "2g", 0, 0.5, 0.6292], ["Al", "1c", 0.5, 0.5, 0.5], ["Ge", "1d", 0, 0, 0.5], ["Ge", "2g", 0, 0.5, 0.8752]], "relaxed_in": "r²SCAN", "starting_structure": "a calculated one from the Alexandria database"}, "ground_state": {"method": "r²SCAN", "program": "our DFT code", "energy_above_hull_meV_per_atom": 52, "magnetic_order": "none"}, "notes_on_the_results": {"notes": ["By Löwdin's projections, Al's p orbital along the axis of Vzz holds 0.77 electrons, and the two across it 0.64 each on average. These counts move charge from anions to cations, so they compare only between sites with like neighbours, and to about 0.03 electron. In our tests an imbalance of under 0.2 electron followed the gradient poorly.", "The gradient at Pd1, Pd2 and Pd3 is what is left of large parts that cancel. In our repeats of gradients over 0.3 × 10²¹ V/m² that passed our other checks, our DFT code's and VASP's sizes differed by over a quarter at 3 of 36 sites of Pd and 12 of 55 of Pt.", "At Sr, Pd1, Pd2, Pd3, Ge1 and Ge2, a coarser mesh of k-points may change the gradient by up to a quarter, or by 0.04 × 10²¹ V/m² where it is small."]}, "run_times": {"this_property": ["Our DFT code, r²SCAN single point with electric field gradients, 2 runs (10 atoms): 16 s (968 k-points) and 26 s (1,960 k-points) on 16 vCPUs (AMD EPYC).", "Our DFT code, r²SCAN single point (10 atoms, 432 k-points): 40 s on 4 vCPUs (AMD EPYC).", "Together these used 14 vCPU-minutes."]}}